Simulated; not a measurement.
{"formula": "La8P3NTe4", "space_group": "R-3m", "property": "relaxed structure and formation energy", "method": {"name": "r²SCAN+rVV10", "program": "dft"}, "notes": ["A learned potential took the relaxation's first steps, and DFT finished it. No distortion of lower symmetry was looked for, except any that an order of spins or orbitals brings, so the crystal may be unstable against one.", "The values with spin–orbit coupling rest on a further run, with no atom moved. All the others leave it out.", "The hull is built from a list of measured and predicted phases of these elements, in the same method. Most of those were relaxed by a learned potential and then loosely by DFT, which in a few left the potential's cell as it was.", "The states at the Fermi level are averaged over about 0.1 eV.", "A label such as La1 counts that element's sites, in the structure's order.", "Our list of phases has no other structure of this formula, so none was compared."], "structure": {"cell": {"a": 8.542, "c": 22.171}, "sites": [["La", "6c", 0, 0, 0.2392], ["La", "18h", 0.1574, 0.8426, 0.5686], ["P", "9d", 0.5, 0, 0.5], ["N", "3b", 0, 0, 0.5], ["Te", "3a", 0, 0, 0], ["Te", "9e", 0.5, 0, 0]], "relaxed_in": "r²SCAN+rVV10", "before_relaxation": {"source": "a calculated one from the Alexandria database", "space_group": "R-3m", "cell": {"a": 8.551, "c": 22.28}, "sites": [["La", "6c", 0, 0, 0.2389], ["La", "18h", 0.1575, 0.8425, 0.5684], ["P", "9d", 0.5, 0, 0.5], ["N", "3b", 0, 0, 0.5], ["Te", "3a", 0, 0, 0], ["Te", "9e", 0.5, 0, 0]]}}, "values": {"formation_energy_eV_per_atom": -1.812, "energy_above_hull_meV_per_atom": 62, "cohesive_energy_eV_per_atom": 5.52, "band_gap_eV": 0.0, "states_at_fermi_level_per_eV_per_atom": 0.4, "unenhanced_sommerfeld_coefficient_mJ_per_K2_per_mol_of_atoms": 0.93, "density_g_per_cm3": 6.15, "volume_Å3_per_atom": 29.19, "magnetic_order": "none", "formation_energy_with_spin_orbit_eV_per_atom": -1.81, "band_gap_with_spin_orbit_eV": 0.0, "states_at_fermi_level_with_spin_orbit_per_eV_per_atom": 0.4, "dimensions_of_bonding": 3, "is_polar": false, "nearest_neighbours_Å": {"La–N": 2.78, "La–P": 2.94, "La–Te": 3.23}, "neighbours": {"La1": "3 P at 2.94 Å and 3 Te at 3.23 Å [LaP₃Te₃ octahedron, angles 83 to 93°]", "La2": "1 N at 2.78 Å, 2 P at 2.96 Å, 3 Te (2 at 3.24 and 1 at 3.39 Å) and 5 La (2 at 3.83, 2 at 4.03 and 1 at 4.07 Å) [LaNP₂Te₃ octahedron, angles 80 to 96°]", "P": "6 La (2 at 2.94 and 4 at 2.96 Å)", "N": "6 La at 2.78 Å", "Te1": "6 La at 3.39 Å", "Te2": "6 La (2 at 3.23 and 4 at 3.24 Å)"}, "lowest_mixture_of_other_formulas": [{"formula": "La2PTe", "space_group": "R-3m", "share_of_atoms": 0.75, "formation_energy_eV_per_atom": -1.913, "structure_is_from": "Alexandria"}, {"formula": "La2NTe", "space_group": "P4/nmm", "share_of_atoms": 0.25, "formation_energy_eV_per_atom": -1.756, "structure_is_by_analogy": true}], "energy_above_that_mixture_meV_per_atom": 62}, "notes_on_the_results": {"notes": ["Through its 3 P and 3 Te, La1 shares edges with 12 La, and corners with 6 La (La–P/Te–La 180°). Through its 2 P, 1 N and 3 Te, La2 shares edges with 12 La, and corners with 6 La (La–N/P/Te–La 180°).", "The formation energy is relative to double hcp La, black P (measured enthalpies usually start from red P or else from white P, which lies higher), N₂ molecules and trigonal Te.", "No lower state came from starting with parallel spins."], "on_the_method": {"known_error": "On compounds with a large volume per atom in our tests, it missed measured formation enthalpies by 0.06 eV per atom and volumes by 1.7% on average. Its competing phases and elements may have used any of our builds. Put on one zero, their energies agreed within 0.13 meV per atom in nine of ten, but about one magnetic run in fifty ended in another state."}}, "run_times": {"relaxation_and_ground_state": ["The learned potential PET-MAD, first guess at the structure, which DFT may not use (16 atoms): 11 s on 4 vCPUs (Intel Xeon).", "r²SCAN+rVV10 single point, 2 runs (16 atoms): 20 s (4×4×4 k-mesh, light settings) and 51 s (25 k-points, spin-polarised) on 4 vCPUs (Intel Xeon).", "r²SCAN+rVV10 single point, 3 runs (16 atoms): from 13 s to 15 s (both of those: 4×4×4 k-mesh, spin-polarised, light settings) on 16 vCPUs, summing to 42 s.", "r²SCAN+rVV10 relaxation (16 atoms, 108 k-points, 5 steps): 37 s on 16 vCPUs (Intel Xeon).", "r²SCAN+rVV10 single point with band energies (16 atoms, 100 k-points, bands at 65 k-points): 20 s on 16 vCPUs (AMD EPYC).", "r²SCAN+rVV10 single point with density of states (16 atoms, 50 k-points, 400-point k-mesh for the density of states): 12 s on 16 vCPUs (AMD EPYC).", "r²SCAN+rVV10+SOC single point with density of states (16 atoms, 50 k-points, 400-point k-mesh for the density of states): 73 s on 16 vCPUs (Intel Xeon).", "Together these used 55 vCPU-minutes."]}}